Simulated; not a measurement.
{"formula": "Sr4YSe5", "space_group": "I4/m", "property": "electric field gradients and quadrupole couplings", "method": {"name": "r²SCAN+rVV10", "program": "dft", "known_error": "In our tests on 74 crystals, 83 quadrupole couplings of various elements lay typically 10% from the measured ones, and within 25% four times in five, though small ones can be far off."}, "notes": ["The gradients are for atoms at rest. Vzz is the tensor's principal value of largest size. A coupling is the size of eQVzz/h, for the isotope's tabulated quadrupole moment Q (Stone, IAEA, INDC(NDS)-0833, 2021). A site's number counts its element's sites in the structure's order."], "caution": "Some of these results are doubtful; see the notes after them.", "structure": {"cell": {"a": 9.666, "c": 6.117}, "sites": [["Sr", "8h", 0.1997, 0.4036, 0], ["Y", "2a", 0, 0, 0], ["Se", "2b", 0, 0, 0.5], ["Se", "8h", 0.0959, 0.7132, 0]], "relaxed_in": "r²SCAN+rVV10", "starting_structure": "a calculated one from the Alexandria database"}, "values": {"sites": {"Sr": {"Vzz_1e21_V_per_m2": 1.9, "asymmetry": 0.06, "Vzz_axis": "at right angles to c (towards a neighbouring Se)", "isotope": "87Sr", "quadrupole_coupling_size_MHz": 14.0, "highest_NQR_line_MHz": 2.34}, "Y": {"Vzz_1e21_V_per_m2": 4.76, "asymmetry": 0.0}, "Se1": {"Vzz_1e21_V_per_m2": 8.43, "asymmetry": 0.0}, "Se2": {"Vzz_1e21_V_per_m2": 3.62, "asymmetry": 0.06}}}, "ground_state": {"method": "r²SCAN+rVV10", "program": "dft", "energy_above_hull_meV_per_atom": 36, "magnetic_order": "none"}, "notes_on_the_results": {"notes": ["Among the atoms of Sr, Vzz lies along 2 different directions.", "At Y, Se1 and Se2, a coarser mesh of k-points may change the gradient by up to a quarter, or by 0.04 × 10²¹ V/m² where it is small."]}, "run_times": {"this_property": ["r²SCAN+rVV10 single point with electric field gradients, 2 runs (10 atoms): 16 s (768 k-points) and 23 s (1,372 k-points) on 16 vCPUs (AMD EPYC)."]}}